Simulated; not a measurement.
{"formula": "NiPdTe4", "space_group": "P2/m", "property": "orbital make-up of the electronic states", "method": {"name": "r²SCAN+rVV10, with Löwdin's projections of the states", "program": "our DFT code", "known_error": "In our tests on 61 crystals, our DFT code and VASP agreed within 0.05 eV on a centre and 1 point on a share nine times in ten, but another choice of orbitals often changes a share by 10 to 60% of itself, and typically moves a centre by 0.1 eV, or by 0.3 for an early metal's d and 0.7 for a metal's p."}, "notes": ["Our DFT code projects the states on free atoms' orbitals, made orthogonal by Löwdin's method, and our own script averages over energy, so counts and shares are approximate.", "A shell's centre is the mean energy of the middle 80% of its filled states, over all its element's atoms, and its marks are the means around their 10% and 90% points. Its count includes its share of the bonds, so a formally empty shell has one too.", "Energies are from the Fermi level, and states are counted down to −12 eV, or −17 for Te 5s and Te 5p. A shell may have gaps between its marks, so its centre is a mean and needn't be a level. Weight in a distant band can pull a mark far out, and the centre too.", "Densities of states are of both spins, and are converged to about 5%, except beside narrow peaks and in dips. Those at the Fermi level are averaged over about 0.1 eV, so beside a steep edge they take in its tail.", "The rest of the states lies in shells that aren't named, such as most elements' outer s, or in no orbital, as between the atoms. Most metals' empty p shells aren't projected on, so their neighbours' counts and shares take in part of that weight.", "These states are calculated without spin–orbit coupling, which would split Te 5p."], "structure": {"cell": {"a": 5.211, "b": 3.947, "c": 6.87, "beta": 89.66}, "sites": [["Ni", "1a", 0, 0, 0], ["Pd", "1f", 0, 0.5, 0.5], ["Te", "2m", 0.2599, 0, 0.3183], ["Te", "2n", 0.2521, 0.5, 0.8427]], "relaxed_in": "r²SCAN+rVV10", "starting_structure": "a calculated one from the Alexandria database"}, "values": {"filled_shells": {"Ni 3d": {"electrons_per_atom": 8.8, "centre_eV": -2.51, "lower_mark_eV": -3.9, "upper_mark_eV": -1.5}, "Pd 4d": {"electrons_per_atom": 9.1, "centre_eV": -3.91, "lower_mark_eV": -5.5, "upper_mark_eV": -2.3}, "Te 5s": {"electrons_per_atom": 1.9, "centre_eV": -11.77, "lower_mark_eV": -13.1, "upper_mark_eV": -7.0}, "Te 5p": {"electrons_per_atom": 4.1, "centre_eV": -3.59, "lower_mark_eV": -6.1, "upper_mark_eV": -0.9}}, "states_at_the_fermi_level_per_eV_per_atom": 0.48, "mean_states_per_eV_per_atom_in_ranges_from_the_fermi_level": {"−1.5 to 0 eV": 0.49, "−0.3 to 0 eV": 0.39, "0 to 0.3 eV": 0.56, "0 to 1.5 eV": 0.59}, "shares_at_the_fermi_level_percent": {"Te 5p": 62, "Ni 3d": 20, "Pd 4d": 10, "Te 5s": 4, "the rest": 5}, "states_at_the_fermi_level_per_eV_per_atom_of_its_element": {"Ni 3d": 0.56, "Pd 4d": 0.29, "Te 5s": 0.03, "Te 5p": 0.44}}, "ground_state": {"method": "r²SCAN+rVV10", "program": "our DFT code", "energy_above_hull_meV_per_atom": 6, "magnetic_order": "none"}, "notes_on_the_results": {"notes": ["Within 1.5 eV of the Fermi level the density of states, per eV and atom and averaged over about 0.1 eV, is highest (0.84) at the lower end of that range. Within 1.5 eV of the Fermi level it is lowest (0.37) at −0.20 eV."]}, "run_times": {"this_property": ["Our DFT code, r²SCAN+rVV10 single point with density of states (6 atoms, 315 k-points, 2,210-point k-mesh for the density of states): 27 s on 16 vCPUs (AMD EPYC)."]}}